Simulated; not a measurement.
{"formula": "KPb2(CO3)2F", "space_group": "P6_3/mmc", "property": "electric field gradients and quadrupole couplings", "method": {"name": "r²SCAN+rVV10", "program": "dft", "known_error": "In our tests on 74 crystals, 83 quadrupole couplings of various elements lay typically 10% from the measured ones, and within 25% four times in five, though small ones can be far off."}, "notes": ["The gradients are for atoms at rest. Vzz is the tensor's principal value of largest size. A coupling is the size of eQVzz/h, for the isotope's tabulated quadrupole moment Q (Stone, IAEA, INDC(NDS)-0833, 2021).", "Spin–orbit coupling is left out, which can move the gradients at and beside Pb. In our tests it moved some heavy elements' by next to nothing, and Bi's in Bi₂Se₃ by over half.", "We haven't compared a gradient at Pb with measurement, so the known error doesn't cover it.", "The remaining notes are on the crystal's structure and ground state.", "The gap in r²SCAN+rVV10 is typically 20 to 30% too narrow, by our tests.", "With spin–orbit coupling a gap in r²SCAN+rVV10 is usually too narrow, so it needn't be nearer the real one than the gap without."], "structure": {"cell": {"a": 5.272, "c": 13.755}, "sites": [["K", "2c", "1/3", "2/3", 0.25], ["Pb", "4f", "1/3", "2/3", 0.5803], ["C", "4e", 0, 0, 0.1057], ["O", "12k", 0.141, 0.282, 0.1052], ["F", "2d", "1/3", "2/3", 0.75]], "relaxed_in": "r²SCAN+rVV10", "starting_structure": "a measured one from the Crystallography Open Database"}, "values": {"sites": {"K": {"Vzz_1e21_V_per_m2": -2.74, "asymmetry": 0.0, "Vzz_axis": "along c", "isotope": "39K", "quadrupole_coupling_size_MHz": 3.99, "highest_NQR_line_MHz": 2.0}, "Pb": {"Vzz_1e21_V_per_m2": 5.43, "asymmetry": 0.0}, "C": {"Vzz_1e21_V_per_m2": 3.0, "asymmetry": 0.0}, "O": {"Vzz_1e21_V_per_m2": 10.9, "asymmetry": 0.67, "isotope": "17O", "quadrupole_coupling_size_MHz": 6.73, "highest_NQR_line_MHz": 1.88}, "F": {"Vzz_1e21_V_per_m2": 8.98, "asymmetry": 0.0}}}, "ground_state": {"method": "r²SCAN+rVV10", "program": "dft", "energy_above_hull_meV_per_atom": 0, "magnetic_order": "none"}, "run_times": {"this_property": ["r²SCAN+rVV10 single point with electric field gradients (24 atoms, 147 k-points): 20 s on 4 vCPUs (AMD EPYC)."]}}